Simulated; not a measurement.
{"step": "SiCl3F* → SiCl2F* + Cl*", "face": "NbSi₂(10-12)", "about": "Part of a network of reactions for the thermal atomic layer deposition of NbSi2 on itself. The slab was cut from the crystal at rev-vdW-DF2's lattice (a = 4.810, c = 6.607 Å), and is 7.6 Å thick, with its lowest 52% of atoms held and Si outermost. In rev-vdW-DF2 it had the lowest surface energy, by only 1 to 3%, of 24 endings of 6 low-index faces that aren't polar, each in its smallest cell, at chemical potentials midway between those of the film's equilibria with its two neighbouring solids. In rev-vdW-DF2's tests of this slab with Cl, CO and an adatom, a finer k-mesh than the energies' moved an energy of adsorption by up to 0.006 eV (0.5%), a wider cell (where the site was the same) by 0.01 eV (1.0%), and more held layers by 0.03 eV (2.5%), where the percentages are of those energies' mean size.", "method": "Plane-wave PAW DFT in our DFT code. rev-vdW-DF2 made the structures and vibrations, from starts that learned potentials proposed, and r²SCAN+rVV10, optB88-vdW and RPBE are single points on those structures. optB88-vdW is close kin to rev-vdW-DF2, so their agreement shows little, and RPBE has no dispersion, so it binds large fragments too weakly. A star marks what is adsorbed. Each fragment is alone in its cell on a clean face, where a film that grows is crowded and rough. Energies are electronic, with no zero-point energy unless they say so. The slab is Nb27Si60, with its lowest 45 atoms held, in a cell of 1.53 nm² by 25 Å, with a dipole correction. Its k-mesh is 2×2 shifted for structures and 3×3 shifted for energies, which are extrapolated from a Gaussian smearing of 0.2 eV. Each energy had a search for lower electronic states. rev-vdW-DF2's also tested for a magnet, and the other methods have spin only where it found one. Wavenumbers are with the slab held still, so by the reduced mass the stretch of a bond to one of its atoms is too low, by up to about half where that atom is much the lighter. Reactants and products are each at their lowest found, and apart, from runs that aren't among those timed here. For a metal complex that any cycle doses, a whole silane, H2, O2, O3 and N2O, that is only among the forms in which it lands from the gas. Free molecules and solids were relaxed in rev-vdW-DF2 too, in cells and meshes of their own, and each method has one cutoff for them and the slab. Atoms count as bonded within 1.22 times the sum of their covalent radii plus 0.1 Å, and hollows of different stacking aren't told apart.", "search": "The learned potential PET-MAD began 18 scans and 40 guesses with the bonds half made, and refined the lowest, which it also tried at 24 other places. Another learned potential climbed from 32 copies of the lowest tops. DFT tried 4 of the lowest paths, and a lower one may exist. Moves between sites and conformers are taken to be faster than the step. One calculator jumped between all these structures, which is the likely cause of any warning on its trajectory's energy.", "known_errors": ["Against 15 barriers of small molecules on Ru, Rh, Ir and NiAl, derived from measurements (three are those of functionals that match molecular beams, one of them RPBE), the mean absolute error was 0.41 eV (46% of the mean size) in rev-vdW-DF2, 0.50 (55%) in r²SCAN+rVV10, 0.35 (39%) in optB88-vdW and 0.16 (18%) in RPBE. On average rev-vdW-DF2 put the 7 from the gas 0.56 eV (77%) too low, the 5 splittings on the surface 0.29 eV (31%) too low and the 3 recombinations 0.28 eV (22%) too high. In rev-vdW-DF2, 29 differences between them of over 0.2 eV (0.87 on average) were 58% off, and 86% had the right sign. So rev-vdW-DF2 missed our pass mark (0.2 eV and 25%, with differences under 50% off and 85% right in sign). RPBE met it. Trends between faces are barely tested. No measured case had a halogen, a precursor or a large ligand, or was on Mo or a silicide.", "A random 162 steps were searched again on PET-MAD alone, about three times as hard and from another seed. In rev-vdW-DF2 its top was over 0.1 eV lower (about 14% of a typical barrier) in 24, and that much higher in 11. Only 10 of the lower ones were converged saddles that lead to the products, and those were at most 0.5 eV lower.", "As a test of the program alone, VASP made r²SCAN+rVV10 single points on the same structures for 1099 steps of smaller fragments without spin. Its barriers differed from our DFT code's by a mean 0.004 eV (0.6% of their mean size), and by at most 0.03."], "outcome": "The top is a saddle that was converged on DFT's forces, with a negative curvature along its mode. DFT relaxations from its two sides gave the structures before and after it. Those could stop at 0.05 eV/Å, so either may be a shelf and no true minimum.", "top_above_the_reactants_eV": {"rev-vdW-DF2": 0.52, "r²SCAN+rVV10": 0.59, "optB88-vdW": 0.57, "RPBE": 0.74, "range": "0.22 eV, 36% of their mean size (0.07 eV without RPBE)"}, "top_above_the_free_molecule_eV": {"rev-vdW-DF2": 0.13, "r²SCAN+rVV10": 0.2, "optB88-vdW": 0.08, "RPBE": 0.95, "range": "0.87 eV, 256% of their mean size (0.12 eV without RPBE)", "signs": "agree"}, "reaction_energy_eV": {"rev-vdW-DF2": -1.1, "r²SCAN+rVV10": -1.03, "optB88-vdW": -0.97, "RPBE": -0.54, "range": "0.56 eV, 62% of their mean size (0.13 eV without RPBE)", "signs": "agree"}, "rates": {"about": "By transition-state theory, at kT/h over the highest in free energy of the top and the two sides, with no tunnelling, diffusion or count of equivalent paths. Where two fragments meet, a constant is per site, and is to be multiplied by both coverages. The adsorbate's atoms vibrate harmonically on a rigid slab, with imaginary modes and those under 50 cm⁻¹ raised to that, which understates the entropy of what is loosely bound.", "°C": [200, 300, 400], "forward": {"rev-vdW-DF2_zero_point_change_to_the_top_eV": -0.03, "rev-vdW-DF2_prefactor_over_the_top_at_300_°C_per_s": "1.3e+12", "log10_rate_constant_per_s": {"rev-vdW-DF2": [6.8, 7.8, 8.4], "r²SCAN+rVV10": [6.1, 7.2, 7.9], "optB88-vdW": [6.3, 7.3, 8.0], "RPBE": [4.5, 5.9, 6.8], "range": [2.3, 1.9, 1.6], "range_without_RPBE": [0.7, 0.6, 0.5]}}, "backward": {"rev-vdW-DF2_zero_point_change_to_the_top_eV": 0.0, "rev-vdW-DF2_prefactor_over_the_top_at_300_°C_per_s": "5.0e+12", "log10_rate_constant_per_s": {"rev-vdW-DF2": [-4.6, -1.6, 0.5], "r²SCAN+rVV10": [-4.6, -1.6, 0.5], "optB88-vdW": [-3.8, -0.9, 1.1], "RPBE": [-1.0, 1.4, 3.1], "range": [3.6, 3.0, 2.6], "range_without_RPBE": [0.8, 0.7, 0.6]}}, "from_the_gas": {"about": "Of an ideal gas that is trapped at every collision, and then either leaves or takes this step, on 15 sites a nm².", "collisions_per_site_and_s_at_10_Pa": [6500.0, 5900.0, 5500.0], "log10_chance_per_collision": {"rev-vdW-DF2": [-5.7, -5.3, -5.0], "r²SCAN+rVV10": [-6.4, -5.9, -5.5], "optB88-vdW": [-5.2, -4.8, -4.6], "RPBE": [-14.4, -12.5, -11.1], "range": [9.2, 7.7, 6.5], "range_without_RPBE": [1.2, 1.1, 0.9]}}}, "in_rev-vdW-DF2": {"apart": {"SiCl3F*": "no bond to the slab", "Cl*": "Cl to 1 Nb and 1 Si", "SiCl2F*": "Si to 1 Nb; Cl to 1 Nb"}, "along_the_path": {"before": {"eV_against_the_top_on_the_structures_mesh": -0.42, "parting_Si2–Cl3_Å": 2.03, "bonded": "no bond to the slab"}, "top": {"eV_against_the_top_on_the_structures_mesh": 0.0, "parting_Si2–Cl3_Å": 2.17, "bonded": "Si to 1 Si; Cl to 1 Nb"}, "after": {"eV_against_the_top_on_the_structures_mesh": -0.98, "parting_Si2–Cl3_Å": 3.58, "bonded": "Si to 1 Si; Cl to 1 Nb and 1 Si"}}, "at_the_top": {"bonds_to_the_slab_Å": {"Si2–Si(s)": [2.77], "Cl3–Nb(s)": [2.75]}, "own_bonds_Å": {"F1–Si2": 1.61, "Si2–Cl3": 2.17, "Si2–Cl4": 2.07, "Si2–Cl5": 2.08}, "bader_charge_e": -0.28, "bader_charges_e": {"F1": -0.86, "Si2": 2.73, "Cl3": -0.71, "Cl4": -0.72, "Cl5": -0.72}, "work_function_eV": {"clean": 4.98, "with_it": 5.34}, "d_band_centre_of_the_bonded_atoms_when_clean_eV": 0.64, "largest_move_of_a_slab_atom_Å": 0.13, "wavenumbers_cm-1": "80i 19 36 50 69 76 140 158 197 235 246 348 472 515 830", "structure_Å": "F1 0.00 0.00 2.56; Si2 -1.60 0.08 2.72; Cl3 -2.61 1.88 2.04; Cl4 -2.70 -1.68 2.72; Cl5 -1.69 0.59 4.73; Si(s) -1.39 -0.40 0.00; Nb(s) -3.00 1.59 -0.67"}}, "notes": ["SiCl3F* is taken as it lands from the gas, with no full bond from its Si to the slab. A form with one may be much lower, and may be the one in which it lands on another face.", "In RPBE the reactant lies above the free molecule at this structure, so that method's rates here mean little."], "run_times": ["a search for a fragment's poses with the learned potential PET-MAD (92 atoms): 751 s on 16 vCPUs (AMD EPYC).", "a search for a step's saddles with the learned potential PET-MAD (92 atoms): 2,833 s on 16 vCPUs (AMD EPYC).", "rev-vdW-DF2 search for a saddle and its ends in our DFT code, with the learned potential PET-MAD choosing the steps, 2 runs (92 atoms): 680 to 1,090 s each on 16 vCPUs (AMD EPYC).", "rev-vdW-DF2 relaxation of a slab in our DFT code (87 atoms): 33 s on 16 vCPUs (AMD EPYC).", "rev-vdW-DF2 single point on a slab in our DFT code, with a search for lower electronic states, 3 runs (87 to 92 atoms): 16 to 282 s each on 16 vCPUs (AMD EPYC).", "r²SCAN+rVV10 single point on a slab in our DFT code, with a search for lower electronic states, 2 runs (87 to 92 atoms): 89 to 194 s each on 16 vCPUs (AMD EPYC).", "optB88-vdW single point on a slab in our DFT code, with a search for lower electronic states, 2 runs (87 to 92 atoms): 48 to 72 s each on 16 vCPUs (AMD EPYC).", "RPBE single point on a slab in our DFT code, with a search for lower electronic states, 2 runs (87 to 92 atoms): 24 to 53 s each on 16 vCPUs (AMD EPYC).", "searches for saddles and their ends with a learned potential, and not DFT (92 atoms): 29 s on one shared H100.", "rev-vdW-DF2 force constants of an adsorbate by finite differences in our DFT code (92 atoms): 525 s on 16 vCPUs (AMD EPYC)."]}